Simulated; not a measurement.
{"formula": "In2TeSe2", "space_group": "I4_1md", "property": "point defect", "of": {"defect": "interstitial Se"}, "method": {"name": "HSE06 supercell at one k-point, with the atoms held where r²SCAN+rVV10 left them after a search in PBEsol, and corrected for its size", "program": "VASP 6.6.1, with our DFT code for the band gap and the permittivities, and pydefect 0.10.1 for the correction", "known_error": "This sort of defect wasn't checked systematically, but donors' levels deeper than 0.1 eV were 0.3 eV from measured ones on average, and anion vacancies' 0.5 eV."}, "notes": ["Charges from 0 to −2 were calculated, in a supercell of 50 atoms whose images lie 11.4 Å apart. There, at one mean-value k-point, away from Γ, VASP relaxed nine defect structures with PBEsol, and then, with r²SCAN+rVV10, the best at each charge that the defect held. A relaxation stops, often at its first step in the second functional, once it is predicted to gain under 4 meV more in the first or 8 meV in the second, and that gain is counted. One that runs out of steps may have up to 50 meV left. The size correction (after Kumagai and Oba) uses a static permittivity of 7.5 to 9.4 by axis.", "Only its likeliest places were calculated, so a lower one may have been missed. Only the nearest neighbours are listed, so longer bonds may be left out.", "The remaining notes are on the crystal's structure and ground state.", "The gap in r²SCAN+rVV10 is typically 20 to 30% too narrow, by our tests.", "With spin–orbit coupling a gap in r²SCAN+rVV10 is usually too narrow, so it needn't be nearer the real one than the gap without."], "structure": {"cell": {"a": 7.698, "c": 11.441}, "sites": [["In", "8b", 0, 0.2301, 0], ["Te", "4a", 0, 0, 0.5944], ["Se", "8b", 0, 0.2458, 0.2265]], "relaxed_in": "r²SCAN+rVV10", "starting_structure": "a calculated one, made by putting other elements into a structure from the Materials Project or the Crystallography Open Database and relaxing it with the learned potential PET-OMat"}, "values": {"host_band_gap_eV": 2.2, "stable_charges": [0, -2], "further_charges_may_be_stable": true, "transition_levels": [{"charges": "0/-2", "above_valence_band_eV": 2.08, "below_conduction_band_eV": 0.12}]}, "ground_state": {"method": "r²SCAN+rVV10", "program": "our DFT code", "energy_above_hull_meV_per_atom": 9, "magnetic_order": "none"}, "notes_on_the_results": {"notes": ["VASP then ran HSE06 on three of the defect's structures and on the perfect cell, with the atoms held. Those are the states that were stable in r²SCAN or might become so, and the hybrid hasn't tested any other charge. The valence-band top is the perfect cell's highest level, moved by r²SCAN's step from its k-point to the true top, and the gap of 2.2 eV is HSE06's by our DFT code. These values leave out spin–orbit coupling, which narrows the ground state's gap by 0.16 eV.", "As the Fermi level rises through the gap, the defect's charge goes from 0 to −2. (0/−2) lies 2.08 eV above the valence-band top and 0.12 eV below the conduction-band bottom. It takes more than one electron at once, but there the charge −1 lies 0.08 eV higher, so near that a negative U isn't shown. No positive state was found to be stable in the gap.", "Counting from the valence-band top, the study from r²SCAN+rVV10's energies, in the same gap, has (0/−2) at 1.96 eV.", "At a charge of −2, it has 2 In at 2.64 to 2.67 Å and 1 Te at 2.99 Å, and one Te atom has moved 1.8 Å away from it. At a charge of 0, it has 1 In at 2.55 Å and 1 Te at 2.62 Å, and one Te atom has moved 1.1 Å away from it.", "At a charge of 0 at least one starting structure didn't settle, or rearranged the whole cell, and is left out. No run was made at a positive charge, since the search stops where PBEsol shows no level of the defect's own for more holes, so such a state isn't ruled out. That near the conduction-band bottom, and at so high a charge, (0/−2) may not lie in the gap at all, given the error of the correction for the cell's size."]}, "run_times": {"this_property": ["Our DFT code, r²SCAN single point, 2 runs (10 atoms): 5 s (3×3×3 k-mesh) and 22 s (5×5×5 k-mesh) on 4 vCPUs.", "Our DFT code, r²SCAN single point with band energies (10 atoms, 3×3×3 k-mesh, bands at 42 k-points): 10 s on 16 vCPUs (Intel Xeon).", "Our DFT code, r²SCAN single point with band energies, 2 runs (10 atoms): 6 s (3×3×3 k-mesh, bands at 3 k-points) and 13 s (75 k-points, bands at 4 k-points) on 4 vCPUs.", "Our DFT code, HSE06 single point with band energies (10 atoms, 3×3×3 k-mesh, bands at 1 k-point): 40 s on 16 vCPUs (Intel Xeon).", "Our DFT code, r²SCAN DFPT Γ-point phonons, permittivity and Born charges with their ground state (10 atoms, 75 k-points, further k-points of its own for the field's response): 46 s on 16 vCPUs (AMD EPYC).", "pydefect, finite-size charge corrections, 10 runs: 2 to 3 s each on 4 vCPUs, summing to 23 s.", "Its runs, timed or not, include those on the perfect crystal, and the semilocal search for the defect's structures."]}}